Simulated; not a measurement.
{"formula": "Ce2VO2Se2", "space_group": "C2/m", "property": "refractive index and optical absorption", "method": {"name": "r²SCAN by independent particles, moved to HSE06's gap, without excitons, local fields, phonons or spin–orbit coupling", "program": "dft", "known_error": "We have no test on magnets, and in our tests on 54 other crystals with direct gaps over 1.2 eV, it missed the refractive index measured below the gap by 3% on average."}, "notes": ["Spin–orbit coupling, which is left out, splits a partly filled f shell, and may change the gap and this spectrum markedly.", "HSE06 can hold up moments and open a false gap in a compound that is really a metal, as many with one d electron or a mixed valence are.", "The onsets share the error of HSE06's gap. In our tests on 44 magnetic insulators of 3d metals, HSE06 missed the measured gap, mostly an edge of absorption, by 0.7 eV on average, and was usually too wide.", "Coordinates of k are in the reciprocal axes of the conventional cell.", "The remaining notes are on the crystal's structure and ground state.", "r²SCAN leaves the 4f electron of trivalent Ce at the Fermi level, which can make an insulator a metal. A partly filled 4f shell has several states in r²SCAN, and a calculation can end in one that is up to 0.1 eV per atom above the lowest.", "Beside the open 4f shell of trivalent Ce, Eu or Yb, the gap in r²SCAN usually opens at the 4f levels, and was 4 to 8 times too narrow in our tests on five oxides.", "r²SCAN can choose the wrong magnetic order, or give one to a crystal that really has none."], "caution": "Some of these results are doubtful; see the notes after them.", "values": {"refractive_index_at_long_wavelengths": 2.51, "electronic_permittivity": 6.32, "refractive_index_at_589_nm": 2.92, "refractive_index_at_589_nm_by_polarisation": {"along b": 2.81, "at 14° from c": 2.85, "at 18° from a": 3.09}, "birefringence_at_long_wavelengths": 0.057, "birefringence_at_589_nm": 0.283, "abbe_number": null, "onset_of_direct_absorption_at_1_per_μm_eV": 2.13, "onset_above_band_gap_eV": 0.16, "onset_of_direct_absorption_at_10_per_μm_eV": 2.29, "direct_absorption_at_589_nm_per_μm": 0, "efficiency_of_an_ideal_solar_cell_0.5_μm_thick_by_direct_absorption_percent": 18.0}, "structure": {"cell": {"a": 11.713, "b": 3.92, "c": 7.03, "beta": 122.33}, "sites": [["Ce", "4i", 0.1954, 0, 0.7421], ["V", "2a", 0, 0, 0], ["O", "4i", 0.1988, 0, 0.0822], ["Se", "4i", 0.4438, 0, 0.6942]], "relaxed_in": "r²SCAN", "starting_structure": "a calculated one from the Alexandria database"}, "ground_state": {"method": "r²SCAN", "program": "dft", "energy_above_hull_meV_per_atom": 0, "magnetic_order": "ferromagnetic", "kind_of_order_is_decided_in_this_method": false}, "notes_on_the_results": {"notes": ["Every transition is moved up by 1.41 eV, which makes the least direct gap 2.13 eV, as in HSE06. The band gap in HSE06 is 1.97 eV, and without a phonon or the flip of a spin nothing is absorbed between the two.", "The transition across r²SCAN's least direct gap, at a point near k = (0.42, 0, −0.5), is forbidden or nearly so: its Kane energy 2|p|²/m is under 0.01 eV. No transition at that point up to 3.0 eV higher has a mean Kane energy of 1 eV.", "Some polarisation reaches 1 per μm at 2.13 eV, and at 2.25 eV all of them do, a spread of 0.12 eV. The first polarisation lies nearly perpendicular to the bc plane and the last along b, 90° apart.", "Up to 9 eV, the mean ε₂, smoothed by 0.1 eV, has peaks of 3.3 at 2.8 eV and 8.4 at 7.6 eV.", "The mean index rises by 0.1494 from 656 to 486 nm, for an Abbe number of 12.9, which doesn't count, since the crystal absorbs at or near those wavelengths.", "Sunlight (AM1.5G) offers 15.2 mA/cm² above the band gap of 1.97 eV, of which a film 500 nm thick on a mirror, with no reflection at its front, absorbs 11.7 by direct transitions. With only the radiative loss of a perfect absorber with that gap, a film's efficiency would be 18.0%. That is as uncertain as the absorption near the edge.", "The shift exceeds the gap that it corrects, so the strength of the absorption near the edge is uncertain. Where that absorption is strong, the index is uncertain too, even at long wavelengths. In a magnet one shift for all transitions is crude, and those within an ion's own shell, which colour many such crystals, are missing. r²SCAN misplaces the f levels of Ce, so the transitions from or to them are unreliable.", "The remaining notes are on the crystal's structure and ground state.", "The magnetic order is undecided, since the lowest states are too close to rank with confidence.", "The gap depends on the order: in r²SCAN and on the same k-points, another state, with opposed spins and no net moment, has a gap that is 0.17 eV wider."]}, "run_times": {"this_property": ["HSE06 single point with band energies (7 atoms, 72 k-points, bands at 8 k-points, spin-polarised): 8.0 min on 16 vCPUs (Intel Xeon).", "r²SCAN single point with independent-particle optics, 2 runs (7 atoms, 288 k-points, spin-polarised): 81 s (1 k-point for the optics, 40 empty bands) and 6.5 min (57 empty bands, k·p interpolation between the k-points) on 16 vCPUs.", "Together these used 4.2 vCPU-hours."]}}